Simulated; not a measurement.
{"series": "A free film of a compound in the phase polar orthorhombic (Pca2₁) with (001) faces, 4 layers of cations thick, at its crystal's own lattice, with 1 × (OH⁻ added on the polarisation's positive face and H⁺ added on its negative one) in the cell", "what_changes": "the compound", "about": "These values are gathered from the members' own records, and the series may have further members that aren't given here. A pair of members is compared in the methods that have both. The methods disagree on it if two put it in opposite orders, each by more than any stated margin, and it's otherwise too close to tell if one is within that margin. Signs are counted likewise. A percentage is null where the mean size is within the margin. Agreement between methods doesn't show that they're right.", "quantities": [{"quantity": "the mean surface energy of its two faces, against free H2O at 0 K, in J/m²", "methods_and_checks": ["Single points, in VASP unless another code is named, on r²SCAN+rVV10 structures that the learned potential PET-MAD searched, at 0 K with static nuclei. One-shot HSE06 is HSE06's energy and levels on r²SCAN+rVV10's orbitals, without self-consistency. It hasn't been checked against measurements. A search with twice the effort, from another seed, found a lower form, by over 0.02 J/m², in 3 of 34 films with an ending or moved ions that keep their phase. The largest gain was 0.09 J/m², or 8% of their mean surface energy. The records give the forms so found, but a film with no such start may have missed as much."], "members": [{"member": "HfO2", "r²SCAN+rVV10": 1.549, "r²SCAN": 1.35, "PBEsol": 1.252, "LDA": 1.353, "one-shot HSE06": 1.264, "HSE06": 1.259}, {"member": "ZrO2", "r²SCAN+rVV10": 1.4, "r²SCAN": 1.217, "PBEsol": 1.137, "LDA": 1.243, "one-shot HSE06": 1.159, "HSE06": 1.156}, {"member": "Hf0.5Zr0.5O2", "r²SCAN+rVV10": 1.456, "r²SCAN": 1.265, "PBEsol": 1.18, "LDA": 1.284, "one-shot HSE06": 1.195, "HSE06": 1.191}], "agreement": {"margin": 0.02, "all methods": {"on_each_member's_sign": {"agree": 3, "disagree": 0}, "on_each_pair's_order": {"agree": 3, "disagree": 0}}, "r²SCAN against r²SCAN+rVV10": {"on_each_member's_sign": {"agree": 3, "disagree": 0}, "on_each_pair's_order": {"agree": 3, "disagree": 0}, "mean_difference": -0.191, "mean_absolute_difference_as_percent_of_the_mean_size": 13.0, "mean_absolute_difference_in_changes_between_members_as_percent_of_their_mean_size": 10.7}, "PBEsol against r²SCAN+rVV10": {"on_each_member's_sign": {"agree": 3, "disagree": 0}, "on_each_pair's_order": {"agree": 3, "disagree": 0}, "mean_difference": -0.279, "mean_absolute_difference_as_percent_of_the_mean_size": 19.0, "mean_absolute_difference_in_changes_between_members_as_percent_of_their_mean_size": 22.8}, "LDA against r²SCAN+rVV10": {"on_each_member's_sign": {"agree": 3, "disagree": 0}, "on_each_pair's_order": {"agree": 3, "disagree": 0}, "mean_difference": -0.175, "mean_absolute_difference_as_percent_of_the_mean_size": 11.9, "mean_absolute_difference_in_changes_between_members_as_percent_of_their_mean_size": 26.2}, "one-shot HSE06 against r²SCAN+rVV10": {"on_each_member's_sign": {"agree": 3, "disagree": 0}, "on_each_pair's_order": {"agree": 3, "disagree": 0}, "mean_difference": -0.262, "mean_absolute_difference_as_percent_of_the_mean_size": 17.9, "mean_absolute_difference_in_changes_between_members_as_percent_of_their_mean_size": 29.5}, "HSE06 against r²SCAN+rVV10": {"on_each_member's_sign": {"agree": 3, "disagree": 0}, "on_each_pair's_order": {"agree": 3, "disagree": 0}, "mean_difference": -0.266, "mean_absolute_difference_as_percent_of_the_mean_size": 18.1, "mean_absolute_difference_in_changes_between_members_as_percent_of_their_mean_size": 30.9}}}, {"quantity": "the film's energy over the compound's usual crystal, against free H2O at 0 K, in meV per cation", "methods_and_checks": ["Single points, in VASP unless another code is named, on r²SCAN+rVV10 structures that the learned potential PET-MAD searched, at 0 K with static nuclei. One-shot HSE06 is HSE06's energy and levels on r²SCAN+rVV10's orbitals, without self-consistency. It hasn't been checked against measurements. A search with twice the effort, from another seed, found a lower form, by over 0.02 J/m², in 3 of 34 films with an ending or moved ions that keep their phase. The largest gain was 0.09 J/m², or 8% of their mean surface energy. The records give the forms so found, but a film with no such start may have missed as much."], "members": [{"member": "HfO2", "r²SCAN+rVV10": 678.2, "r²SCAN": 613.6, "PBEsol": 571.8, "LDA": 601.8, "one-shot HSE06": 588.5, "HSE06": 587.1}, {"member": "ZrO2", "r²SCAN+rVV10": 617.7, "r²SCAN": 557.0, "PBEsol": 526.1, "LDA": 557.7, "one-shot HSE06": 545.0, "HSE06": 544.3}, {"member": "Hf0.5Zr0.5O2", "r²SCAN+rVV10": 640.1, "r²SCAN": 577.4, "PBEsol": 542.9, "LDA": 573.8, "one-shot HSE06": 559.8, "HSE06": 558.6}], "agreement": {"margin": 3.0, "all methods": {"on_each_member's_sign": {"agree": 3, "disagree": 0}, "on_each_pair's_order": {"agree": 3, "disagree": 0}}, "r²SCAN against r²SCAN+rVV10": {"on_each_member's_sign": {"agree": 3, "disagree": 0}, "on_each_pair's_order": {"agree": 3, "disagree": 0}, "mean_difference": -62.7, "mean_absolute_difference_as_percent_of_the_mean_size": 9.7, "mean_absolute_difference_in_changes_between_members_as_percent_of_their_mean_size": 6.4}, "PBEsol against r²SCAN+rVV10": {"on_each_member's_sign": {"agree": 3, "disagree": 0}, "on_each_pair's_order": {"agree": 3, "disagree": 0}, "mean_difference": -98.4, "mean_absolute_difference_as_percent_of_the_mean_size": 15.2, "mean_absolute_difference_in_changes_between_members_as_percent_of_their_mean_size": 24.5}, "LDA against r²SCAN+rVV10": {"on_each_member's_sign": {"agree": 3, "disagree": 0}, "on_each_pair's_order": {"agree": 3, "disagree": 0}, "mean_difference": -67.6, "mean_absolute_difference_as_percent_of_the_mean_size": 10.5, "mean_absolute_difference_in_changes_between_members_as_percent_of_their_mean_size": 27.1}, "one-shot HSE06 against r²SCAN+rVV10": {"on_each_member's_sign": {"agree": 3, "disagree": 0}, "on_each_pair's_order": {"agree": 3, "disagree": 0}, "mean_difference": -80.9, "mean_absolute_difference_as_percent_of_the_mean_size": 12.5, "mean_absolute_difference_in_changes_between_members_as_percent_of_their_mean_size": 28.1}, "HSE06 against r²SCAN+rVV10": {"on_each_member's_sign": {"agree": 3, "disagree": 0}, "on_each_pair's_order": {"agree": 3, "disagree": 0}, "mean_difference": -82.0, "mean_absolute_difference_as_percent_of_the_mean_size": 12.7, "mean_absolute_difference_in_changes_between_members_as_percent_of_their_mean_size": 29.3}}}, {"quantity": "the film's gap, in eV", "methods_and_checks": ["Single points, in VASP unless another code is named, on r²SCAN+rVV10 structures that the learned potential PET-MAD searched, at 0 K with static nuclei. One-shot HSE06 is HSE06's energy and levels on r²SCAN+rVV10's orbitals, without self-consistency. The crystals' ionisation energies in HSE06, one-shot or self-consistent, against 9 from photoemission on oxides and GaN: 7% off on average (our mark is 10%), and 3 are too large in size; the changes between them are 71% off (mark 50%), and 24 of 27 go the right way. This missed our marks. A search with twice the effort, from another seed, found a lower form, by over 0.02 J/m², in 3 of 34 films with an ending or moved ions that keep their phase. The largest gain was 0.09 J/m², or 8% of their mean surface energy. The records give the forms so found, but a film with no such start may have missed as much. With hydrogen on the faces, the levels depend on which of several nearly tied arrangements is lowest. In 33 of our first 94 watered films with several forms, those within 0.1 eV of each other differed by over 0.5 eV in the vacuum's step, and by up to 1.9 eV, or 30% of an ionisation energy. One-shot gaps are wider than self-consistent ones by 10% in TiO2, 32% in CeO2, and within 5% of them in our other compounds that had both."], "members": [{"member": "HfO2", "r²SCAN+rVV10": 3.88, "one-shot HSE06": 5.09, "HSE06": 4.99}, {"member": "ZrO2", "r²SCAN+rVV10": 3.59, "one-shot HSE06": 4.85, "HSE06": 4.76}, {"member": "Hf0.5Zr0.5O2", "r²SCAN+rVV10": 3.73, "one-shot HSE06": 5.0, "HSE06": 4.92}], "agreement": {"margin": 0.05, "all methods": {"on_each_member's_sign": {"agree": 3, "disagree": 0}, "on_each_pair's_order": {"agree": 3, "disagree": 0}}, "one-shot HSE06 against r²SCAN+rVV10": {"on_each_member's_sign": {"agree": 3, "disagree": 0}, "on_each_pair's_order": {"agree": 3, "disagree": 0}, "mean_difference": 1.25, "mean_absolute_difference_as_percent_of_the_mean_size": 33.4, "mean_absolute_difference_in_changes_between_members_as_percent_of_their_mean_size": 20.7}, "HSE06 against r²SCAN+rVV10": {"on_each_member's_sign": {"agree": 3, "disagree": 0}, "on_each_pair's_order": {"agree": 3, "disagree": 0}, "mean_difference": 1.16, "mean_absolute_difference_as_percent_of_the_mean_size": 31.0, "mean_absolute_difference_in_changes_between_members_as_percent_of_their_mean_size": 27.6}}}, {"quantity": "the crystal's ionisation energy through the film's faces, as their mean, in eV", "methods_and_checks": ["Single points, in VASP unless another code is named, on r²SCAN+rVV10 structures that the learned potential PET-MAD searched, at 0 K with static nuclei. One-shot HSE06 is HSE06's energy and levels on r²SCAN+rVV10's orbitals, without self-consistency. The crystals' ionisation energies in HSE06, one-shot or self-consistent, against 9 from photoemission on oxides and GaN: 7% off on average (our mark is 10%), and 3 are too large in size; the changes between them are 71% off (mark 50%), and 24 of 27 go the right way. This missed our marks. A search with twice the effort, from another seed, found a lower form, by over 0.02 J/m², in 3 of 34 films with an ending or moved ions that keep their phase. The largest gain was 0.09 J/m², or 8% of their mean surface energy. The records give the forms so found, but a film with no such start may have missed as much. With hydrogen on the faces, the levels depend on which of several nearly tied arrangements is lowest. In 33 of our first 94 watered films with several forms, those within 0.1 eV of each other differed by over 0.5 eV in the vacuum's step, and by up to 1.9 eV, or 30% of an ionisation energy. One-shot gaps are wider than self-consistent ones by 10% in TiO2, 32% in CeO2, and within 5% of them in our other compounds that had both."], "members": [{"member": "HfO2", "r²SCAN+rVV10": 7.02, "one-shot HSE06": 7.77, "HSE06": 7.74}, {"member": "ZrO2", "r²SCAN+rVV10": 6.92, "one-shot HSE06": 7.66, "HSE06": 7.64}, {"member": "Hf0.5Zr0.5O2", "r²SCAN+rVV10": 6.93, "one-shot HSE06": 7.68, "HSE06": 7.64}], "agreement": {"margin": 0.05, "all methods": {"on_each_member's_sign": {"agree": 3, "disagree": 0}, "on_each_pair's_order": {"agree": 2, "disagree": 0, "too_close_to_tell": 1}}, "one-shot HSE06 against r²SCAN+rVV10": {"on_each_member's_sign": {"agree": 3, "disagree": 0}, "on_each_pair's_order": {"agree": 2, "disagree": 0, "too_close_to_tell": 1}, "mean_difference": 0.747, "mean_absolute_difference_as_percent_of_the_mean_size": 10.7, "mean_absolute_difference_in_changes_between_members_as_percent_of_their_mean_size": 10.0}, "HSE06 against r²SCAN+rVV10": {"on_each_member's_sign": {"agree": 3, "disagree": 0}, "on_each_pair's_order": {"agree": 2, "disagree": 0, "too_close_to_tell": 1}, "mean_difference": 0.717, "mean_absolute_difference_as_percent_of_the_mean_size": 10.3, "mean_absolute_difference_in_changes_between_members_as_percent_of_their_mean_size": 10.0}}}, {"quantity": "the mean surface stress, in N/m", "methods_and_checks": ["Single points, in VASP unless another code is named, on r²SCAN+rVV10 structures that the learned potential PET-MAD searched, at 0 K with static nuclei. One-shot HSE06 is HSE06's energy and levels on r²SCAN+rVV10's orbitals, without self-consistency. It hasn't been checked against measurements. A search with twice the effort, from another seed, found a lower form, by over 0.02 J/m², in 3 of 34 films with an ending or moved ions that keep their phase. The largest gain was 0.09 J/m², or 8% of their mean surface energy. The records give the forms so found, but a film with no such start may have missed as much."], "members": [{"member": "HfO2", "r²SCAN+rVV10": 0.61}, {"member": "ZrO2", "r²SCAN+rVV10": 0.65}, {"member": "Hf0.5Zr0.5O2", "r²SCAN+rVV10": 0.6}]}, {"quantity": "the vacuum's level beside the polarisation's negative face, over that beside its positive one, in eV", "methods_and_checks": ["Single points, in VASP unless another code is named, on r²SCAN+rVV10 structures that the learned potential PET-MAD searched, at 0 K with static nuclei. One-shot HSE06 is HSE06's energy and levels on r²SCAN+rVV10's orbitals, without self-consistency. It hasn't been checked against measurements. A search with twice the effort, from another seed, found a lower form, by over 0.02 J/m², in 3 of 34 films with an ending or moved ions that keep their phase. The largest gain was 0.09 J/m², or 8% of their mean surface energy. The records give the forms so found, but a film with no such start may have missed as much. With hydrogen on the faces, the levels depend on which of several nearly tied arrangements is lowest. In 33 of our first 94 watered films with several forms, those within 0.1 eV of each other differed by over 0.5 eV in the vacuum's step, and by up to 1.9 eV, or 30% of an ionisation energy."], "members": [{"member": "HfO2", "r²SCAN+rVV10": 0.03, "r²SCAN": 0.03, "PBEsol": -0.01, "LDA": -0.02}, {"member": "ZrO2", "r²SCAN+rVV10": 0.07, "r²SCAN": 0.07, "PBEsol": 0.03, "LDA": 0.02}, {"member": "Hf0.5Zr0.5O2", "r²SCAN+rVV10": -0.05, "r²SCAN": -0.05, "PBEsol": -0.09, "LDA": -0.1}], "agreement": {"margin": 0.05, "all methods": {"on_each_member's_sign": {"agree": 0, "disagree": 0, "too_close_to_tell": 3}, "on_each_pair's_order": {"agree": 2, "disagree": 0, "too_close_to_tell": 1}}, "r²SCAN against r²SCAN+rVV10": {"on_each_member's_sign": {"agree": 1, "disagree": 0, "too_close_to_tell": 2}, "on_each_pair's_order": {"agree": 2, "disagree": 0, "too_close_to_tell": 1}, "mean_difference": 0.0, "mean_absolute_difference_as_percent_of_the_mean_size": 0.0, "mean_absolute_difference_in_changes_between_members_as_percent_of_their_mean_size": 0.0}, "PBEsol against r²SCAN+rVV10": {"on_each_member's_sign": {"agree": 0, "disagree": 0, "too_close_to_tell": 3}, "on_each_pair's_order": {"agree": 2, "disagree": 0, "too_close_to_tell": 1}, "mean_difference": -0.04, "mean_absolute_difference_as_percent_of_the_mean_size": 80.0, "mean_absolute_difference_in_changes_between_members_as_percent_of_their_mean_size": 0.0}, "LDA against r²SCAN+rVV10": {"on_each_member's_sign": {"agree": 0, "disagree": 0, "too_close_to_tell": 3}, "on_each_pair's_order": {"agree": 2, "disagree": 0, "too_close_to_tell": 1}, "mean_difference": -0.05, "mean_absolute_difference_as_percent_of_the_mean_size": 100.0, "mean_absolute_difference_in_changes_between_members_as_percent_of_their_mean_size": 0.0}}}, {"quantity": "the polar shift in the film's middle, as a percentage of the crystal's", "methods_and_checks": ["Single points, in VASP unless another code is named, on r²SCAN+rVV10 structures that the learned potential PET-MAD searched, at 0 K with static nuclei. One-shot HSE06 is HSE06's energy and levels on r²SCAN+rVV10's orbitals, without self-consistency. It hasn't been checked against measurements. A search with twice the effort, from another seed, found a lower form, by over 0.02 J/m², in 3 of 34 films with an ending or moved ions that keep their phase. The largest gain was 0.09 J/m², or 8% of their mean surface energy. The records give the forms so found, but a film with no such start may have missed as much. With hydrogen on the faces, the levels depend on which of several nearly tied arrangements is lowest. In 33 of our first 94 watered films with several forms, those within 0.1 eV of each other differed by over 0.5 eV in the vacuum's step, and by up to 1.9 eV, or 30% of an ionisation energy."], "members": [{"member": "HfO2", "r²SCAN+rVV10": 113.0}, {"member": "ZrO2", "r²SCAN+rVV10": 114.0}, {"member": "Hf0.5Zr0.5O2", "r²SCAN+rVV10": 113.0}]}]}